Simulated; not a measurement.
{"material": "amorphous Ga₀.₆In₀.₄O₁.₅ on GaN", "family": "amorphous insulators on GaN and silicon carbide", "design": {"channel": "GaN", "host": "Ga", "guest": "In", "share": 0.4, "nitrogen": 0}, "what": "one cell of amorphous Ga₀.₆In₀.₄O₁.₅", "formula": "Ga29In19O72", "method": "Quenched from the melt with the learned potential PET-MAD, which also gave the vibrations, and relaxed with its cell in r²SCAN (our DFT code). The gap with vibrations is from one snapshot, so its difference from the gap at rest is noisy. A gap is at Γ. It passes over one filled level for every 20 anions, and up to as many empty ones that are spread over fewer than ten atoms. The optical permittivity is from r²SCAN in VASP.", "check_against_measurements": {"summary": "Barriers for holes were compared with 18 photoemission values from three groups, mostly of simple oxides on GaN. A change of insulator within one group's values was 0.63 eV off, against 1.03 eV for predicting no change, but among the metal oxides alone it was hardly better than predicting no change. Barriers for electrons failed the same check (1.6 eV off, no better than no change), and oxynitrides, the interface's own dipole and the other properties are unchecked.", "properties": {"barrier for holes": {"bar": "missed, with an error in a change of 0.63 eV, where 0.5 was allowed and predicting no change gives 1.03", "least_change_taken_as_resolved": "0.65 eV"}}, "failed": {"barrier for electrons": "an error in a change of 1.63 eV, against a bar of 0.50 and 1.60 for predicting no change"}}, "known_limit": "Against 12 measured cases on GaN and SiC, ten of this method's conduction edges were within about 0.8 eV, as often high as low. MgO's was about 3 eV too low, and that of an oxide of Al and Ti 1.5 eV too high. So a change in the barrier for electrons between insulators was no better than predicting none.", "caveats": ["By our own rule, a cell is partly crystallised if its cations' strongest Bragg peak is over half a perfect crystal's. Glassy ones have 0.15 to 0.4 of it, and some lie between.", "The hybrid's gaps of these glasses can miss those of real films by about 2 eV either way. Silica's is 9.9 eV against a measured 8.9 (Afanas'ev and Stesmans, 2000), and MgO's barriers on GaN are 2.3 eV for holes and 0.1 for electrons, against a measured 1.2 and 2.8 (Supardan and colleagues, 2019)."], "quench_ps": 13.8, "partly_crystallised": false, "density_g_cm3": 5.788, "optical_permittivity_zz": 3.861, "gap_ev": {"r2scan": 1.938, "hse06": 3.014, "dielectric_dependent_pbe0": 3.827, "dielectric_dependent_pbe0_with_vibrations": 3.684}, "cations": {"Ga": {"anions_around": 4.414, "median_bond_angstrom": 1.876}, "In": {"anions_around": 5.368, "median_bond_angstrom": 2.155}}, "largest_force_left_ev_angstrom": 0.023, "structure_from_learned_potential": {"lattice_angstrom": [[11.551, 0.0, 0.0], [0.0, 11.551, 0.0], [0.0, 0.0, 11.551]], "sites_fractional": [["O", 0.8675, 0.946, 0.7546], ["O", 0.9845, 0.0136, 0.2547], ["O", 0.7305, 0.1026, 0.35], ["O", 0.4842, 0.1452, 0.8698], ["Ga", 0.3687, 0.1613, 0.308], ["O", 0.1245, 0.0029, 0.7675], ["Ga", 0.739, 0.4739, 0.2509], ["O", 0.884, 0.9592, 0.5215], ["Ga", 0.3416, 0.7548, 0.3059], ["O", 0.3548, 0.0007, 0.6757], ["O", 0.2515, 0.244, 0.6404], ["O", 0.3491, 0.8621, 0.4276], ["In", 0.7176, 0.3022, 0.0168], ["O", 0.3041, 0.3586, 0.9138], ["Ga", 0.899, 0.8882, 0.062], ["O", 0.1951, 0.7614, 0.8906], ["Ga", 0.6171, 0.1324, 0.2407], ["Ga", 0.7422, 0.6465, 0.0055], ["Ga", 0.8691, 0.4281, 0.6069], ["Ga", 0.4758, 0.7691, 0.0122], ["In", 0.591, 0.6565, 0.7287], ["O", 0.7002, 0.335, 0.3253], ["In", 0.1907, 0.7689, 0.0785], ["Ga", 0.3234, 0.316, 0.5029], ["O", 0.3847, 0.6157, 0.9695], ["Ga", 0.5615, 0.3943, 0.6217], ["In", 0.9636, 0.1521, 0.1283], ["O", 0.5606, 0.0014, 0.5376], ["Ga", 0.2283, 0.4023, 0.2292], ["O", 0.9001, 0.4578, 0.2511], ["O", 0.7055, 0.8523, 0.4287], ["Ga", 0.543, 0.3624, 0.345], ["O", 0.9674, 0.5167, 0.9167], ["O", 0.5885, 0.6307, 0.5254], ["O", 0.7233, 0.7758, 0.6695], ["O", 0.5204, 0.2336, 0.6578], ["In", 0.3735, 0.0078, 0.1084], ["Ga", 0.3199, 0.684, 0.8218], ["O", 0.3316, 0.1897, 0.0634], ["O", 0.9535, 0.7078, 0.3588], ["O", 0.733, 0.6211, 0.3183], ["O", 0.1393, 0.3674, 0.0948], ["In", 0.5307, 0.9023, 0.3925], ["Ga", 0.1355, 0.9838, 0.9246], ["O", 0.0544, 0.8783, 0.0256], ["O", 0.8578, 0.3415, 0.7466], ["O", 0.2886, 0.4511, 0.5854], ["O", 0.7377, 0.1405, 0.6345], ["O", 0.2624, 0.0591, 0.2527], ["O", 0.2787, 0.3035, 0.3425], ["O", 0.1634, 0.0343, 0.5189], ["Ga", 0.4299, 0.261, 0.9606], ["In", 0.5135, 0.5122, 0.0844], ["O", 0.7843, 0.8292, 0.9589], ["O", 0.8211, 0.8505, 0.198], ["O", 0.8707, 0.585, 0.5739], ["O", 0.3655, 0.6119, 0.3964], ["O", 0.9713, 0.7163, 0.7936], ["O", 0.0388, 0.2348, 0.2838], ["In", 0.7634, 0.2332, 0.4755], ["In", 0.4373, 0.9649, 0.8354], ["Ga", 0.2994, 0.6004, 0.5395], ["In", 0.2521, 0.875, 0.5792], ["O", 0.7309, 0.1813, 0.8731], ["In", 0.6886, 0.0077, 0.9662], ["O", 0.1145, 0.4806, 0.3158], ["Ga", 0.8507, 0.6993, 0.2404], ["O", 0.9967, 0.1302, 0.6425], ["O", 0.0394, 0.4701, 0.679], ["O", 0.1895, 0.7317, 0.2594], ["O", 0.4643, 0.7722, 0.8369], ["O", 0.3796, 0.1634, 0.4669], ["O", 0.5937, 0.6753, 0.0625], ["O", 0.0798, 0.8292, 0.6071], ["In", 0.721, 0.9537, 0.6144], ["O", 0.0987, 0.2924, 0.8467], ["Ga", 0.6126, 0.1569, 0.7642], ["Ga", 0.5291, 0.6208, 0.3786], ["Ga", 0.9847, 0.3999, 0.8168], ["In", 0.8718, 0.1565, 0.7616], ["O", 0.9201, 0.3341, 0.483], ["O", 0.1302, 0.598, 0.048], ["O", 0.733, 0.6398, 0.8479], ["Ga", 0.2633, 0.5046, 0.9971], ["In", 0.7564, 0.6913, 0.4926], ["O", 0.3384, 0.4743, 0.1404], ["Ga", 0.9933, 0.3723, 0.348], ["O", 0.1491, 0.6375, 0.4988], ["Ga", 0.0953, 0.6404, 0.3505], ["O", 0.546, 0.3611, 0.9912], ["O", 0.1009, 0.1185, 0.0112], ["O", 0.476, 0.3837, 0.4833], ["Ga", 0.1869, 0.2518, 0.9888], ["In", 0.0276, 0.655, 0.6297], ["O", 0.7125, 0.4789, 0.0894], ["Ga", 0.157, 0.1207, 0.6592], ["O", 0.5153, 0.4975, 0.7288], ["O", 0.5229, 0.9297, 0.0075], ["In", 0.976, 0.4699, 0.088], ["O", 0.6561, 0.1458, 0.0914], ["O", 0.6204, 0.9914, 0.7835], ["In", 0.1153, 0.0812, 0.3546], ["O", 0.8948, 0.3024, 0.0498], ["Ga", 0.9907, 0.9567, 0.645], ["O", 0.8789, 0.6457, 0.0928], ["O", 0.5061, 0.7533, 0.2927], ["O", 0.4965, 0.2437, 0.2549], ["Ga", 0.0753, 0.6416, 0.8918], ["O", 0.2103, 0.5505, 0.8334], ["Ga", 0.4489, 0.0997, 0.5904], ["Ga", 0.8236, 0.7826, 0.8048], ["O", 0.3587, 0.8138, 0.1283], ["O", 0.3186, 0.7087, 0.6577], ["O", 0.2922, 0.9665, 0.9515], ["In", 0.8424, 0.9516, 0.3492], ["O", 0.4953, 0.0248, 0.2587], ["O", 0.7107, 0.3856, 0.5676], ["O", 0.5502, 0.5016, 0.2694], ["O", 0.8596, 0.0381, 0.0294], ["In", 0.2176, 0.393, 0.7404]]}, "structure_after_r2scan": {"lattice_angstrom": [[11.673, 0.143, 0.114], [0.143, 11.507, 0.086], [0.114, 0.086, 11.442]], "sites_fractional": [["O", 0.867, 0.9457, 0.7489], ["O", 0.9865, 0.0144, 0.2537], ["O", 0.7278, 0.1013, 0.3479], ["O", 0.4828, 0.146, 0.8716], ["Ga", 0.3673, 0.1615, 0.3083], ["O", 0.1308, 0.9989, 0.7646], ["Ga", 0.7375, 0.4747, 0.2491], ["O", 0.8854, 0.9731, 0.5149], ["Ga", 0.3426, 0.7589, 0.3076], ["O", 0.3575, 0.0005, 0.677], ["O", 0.2464, 0.246, 0.638], ["O", 0.3495, 0.8629, 0.4317], ["In", 0.7176, 0.2991, 0.018], ["O", 0.3064, 0.3576, 0.9147], ["Ga", 0.8992, 0.8896, 0.053], ["O", 0.1947, 0.7649, 0.8908], ["Ga", 0.6131, 0.1275, 0.2412], ["Ga", 0.7396, 0.6326, 0.0066], ["Ga", 0.8564, 0.4251, 0.6058], ["Ga", 0.4761, 0.7698, 0.0128], ["In", 0.5946, 0.6575, 0.7299], ["O", 0.6994, 0.3343, 0.3227], ["In", 0.1925, 0.767, 0.0808], ["Ga", 0.3247, 0.3178, 0.5038], ["O", 0.3815, 0.6177, 0.9733], ["Ga", 0.5561, 0.397, 0.6204], ["In", 0.9648, 0.149, 0.1239], ["O", 0.5629, 0.0012, 0.539], ["Ga", 0.2233, 0.4004, 0.2298], ["O", 0.8965, 0.4553, 0.2506], ["O", 0.7095, 0.8531, 0.4287], ["Ga", 0.5429, 0.3613, 0.341], ["O", 0.9734, 0.5149, 0.9156], ["O", 0.5896, 0.6337, 0.5266], ["O", 0.7264, 0.7757, 0.6683], ["O", 0.5165, 0.2354, 0.6571], ["In", 0.3724, 0.0058, 0.1109], ["Ga", 0.321, 0.6861, 0.8229], ["O", 0.3321, 0.1888, 0.0688], ["O", 0.9502, 0.7073, 0.356], ["O", 0.7327, 0.6217, 0.3167], ["O", 0.14, 0.3676, 0.0936], ["In", 0.531, 0.8999, 0.3976], ["Ga", 0.1401, 0.9792, 0.9229], ["O", 0.0548, 0.8774, 0.0259], ["O", 0.8611, 0.3437, 0.7482], ["O", 0.3008, 0.4535, 0.5912], ["O", 0.7359, 0.143, 0.6344], ["O", 0.2632, 0.0588, 0.2574], ["O", 0.2751, 0.3036, 0.3457], ["O", 0.1605, 0.0372, 0.521], ["Ga", 0.4313, 0.2614, 0.9657], ["In", 0.5069, 0.5124, 0.0852], ["O", 0.783, 0.8345, 0.9558], ["O", 0.8235, 0.8535, 0.1931], ["O", 0.8716, 0.5813, 0.5763], ["O", 0.3678, 0.6137, 0.3964], ["O", 0.9721, 0.717, 0.7954], ["O", 0.0389, 0.236, 0.2814], ["In", 0.7622, 0.2314, 0.4719], ["In", 0.4402, 0.9657, 0.8359], ["Ga", 0.2982, 0.603, 0.5403], ["In", 0.2498, 0.8794, 0.5852], ["O", 0.7241, 0.1857, 0.8711], ["In", 0.6884, 0.0058, 0.9652], ["O", 0.1081, 0.4814, 0.314], ["Ga", 0.8491, 0.7002, 0.2369], ["O", 0.9951, 0.1313, 0.6477], ["O", 0.0527, 0.4712, 0.6814], ["O", 0.1906, 0.7346, 0.2636], ["O", 0.4651, 0.7715, 0.8358], ["O", 0.3847, 0.1658, 0.467], ["O", 0.5912, 0.6712, 0.0602], ["O", 0.0775, 0.8281, 0.6025], ["In", 0.7239, 0.9553, 0.6117], ["O", 0.1037, 0.2903, 0.8479], ["Ga", 0.61, 0.1585, 0.763], ["Ga", 0.5295, 0.6211, 0.3802], ["Ga", 0.9886, 0.3985, 0.8136], ["In", 0.8662, 0.1548, 0.7635], ["O", 0.9154, 0.3317, 0.4838], ["O", 0.1282, 0.5995, 0.0511], ["O", 0.7347, 0.639, 0.8481], ["Ga", 0.262, 0.5036, 0.9983], ["In", 0.7574, 0.6888, 0.4913], ["O", 0.3354, 0.4716, 0.1427], ["Ga", 0.9911, 0.3719, 0.3487], ["O", 0.1483, 0.6322, 0.4981], ["Ga", 0.0941, 0.6418, 0.3504], ["O", 0.5452, 0.3587, 0.9989], ["O", 0.1073, 0.115, 0.0122], ["O", 0.4764, 0.3857, 0.4804], ["Ga", 0.1895, 0.2491, 0.9899], ["In", 0.027, 0.6517, 0.6309], ["O", 0.7138, 0.4769, 0.0854], ["Ga", 0.1533, 0.1249, 0.6618], ["O", 0.5201, 0.4993, 0.7335], ["O", 0.5226, 0.9285, 0.009], ["In", 0.9753, 0.466, 0.0872], ["O", 0.657, 0.1405, 0.0911], ["O", 0.6214, 0.9924, 0.7835], ["In", 0.1124, 0.0821, 0.3547], ["O", 0.8933, 0.3007, 0.0479], ["Ga", 0.9905, 0.9592, 0.6378], ["O", 0.8752, 0.643, 0.0896], ["O", 0.5082, 0.7561, 0.2945], ["O", 0.4954, 0.2438, 0.254], ["Ga", 0.0773, 0.6428, 0.8935], ["O", 0.214, 0.5533, 0.8364], ["Ga", 0.4498, 0.1001, 0.592], ["Ga", 0.8236, 0.7823, 0.8042], ["O", 0.3582, 0.812, 0.1316], ["O", 0.3157, 0.7108, 0.6581], ["O", 0.295, 0.9649, 0.9528], ["In", 0.8436, 0.951, 0.3447], ["O", 0.4935, 0.0231, 0.2607], ["O", 0.7057, 0.385, 0.567], ["O", 0.5527, 0.5039, 0.2675], ["O", 0.8638, 0.0421, 0.0174], ["In", 0.2206, 0.3949, 0.7428]]}, "run_times": ["r²SCAN and HSE06 on the channel's crystal in our DFT code (4 atoms): 11 s on 16 vCPUs (Intel Xeon).", "melt, quench and vibrations of the glass with PET-MAD, 6 runs (120 atoms): 1,058 to 2,500 s each on 4 vCPUs (AMD EPYC, Intel Xeon).", "r²SCAN relaxation of the glass in our DFT code, 6 runs (120 atoms): 243 to 666 s each on 16 vCPUs (Intel Xeon).", "levels of the glass in our DFT code, once with HSE06 and twice with dielectric-dependent PBE0, 6 runs (120 atoms): 557 to 1,065 s each on 16 vCPUs (Intel Xeon).", "melt and quench of the insulator on the channel with PET-MAD, 10 runs (302 atoms): 634 to 1,747 s each on 16 vCPUs (AMD EPYC, Intel Xeon).", "r²SCAN relaxation of the stack in our DFT code, 10 runs (392 atoms): 333 to 2,398 s each on 16 vCPUs (Intel Xeon)."]}